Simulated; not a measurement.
{"material": "VSb₂ on GaN(000-1)", "family": "contacts to nitride semiconductors", "design": {"semiconductor": "GaN", "face": "(000-1)", "contact": "VSb2"}, "name": "VSb₂ on GaN(000-1)", "semiconductor": "GaN", "semiconductor_face": "(000-1)", "contact": "VSb2", "contact_structure": "relaxed from COD 8100157", "contact_space_group": "I4/mcm", "spin": "none, so any magnetic order is left out", "terminating_element": null, "segregated_element": null, "method": "Periodic cells of alternating semiconductor and contact, each with two interfaces and its own orientation of the contact, which takes the strain. The learned potential PET-MAD chose each cell's endings and arrangement. Our DFT code then relaxed all but the semiconductor's middle in r²SCAN (PAW, 480 eV). A barrier joins r²SCAN's Fermi level to the bulk's HSE06 band edges through the electrostatic potential in that middle, with spin–orbit coupling in the valence edge. It is the named face's, and the interface energy is the mean of that face's and the opposite one's. The interface energy is against the bulk semiconductor and the strained contact, whose strain energy is the learned potential's, at the chemical potentials given, which are in the middle of any range that is left free, and against the pure element for any added atoms. That with no reservoir has each cell at the potentials that favour it least, of those that the two crystals allow. A relaxation has settled once its forces are under 0.12 eV/Å and the next step promises under 0.03 eV, or once they are under 0.35 eV/Å and two steps have gained under 0.03 eV.", "check_against_measurements": {"summary": "This method failed its comparison with measurements on such contacts. Against published electron barriers of 13 contacts on GaN and AlN, it was 1.16 eV off (root mean square), though studies of n-type and p-type layers differ by more than that among themselves. Within one study, the difference between two contacts was 1.00 eV off, which is worse than the 0.42 eV of predicting none. AlGaN₂, BN, most compounds and interface energies are unchecked. That comparison came before the search was made to favour stoichiometric faces, and a rerun of most of its cases was still worse than predicting none. The calculated gaps of GaN and AlN are 3.15 and 5.61 eV, against a measured 3.43 (Liu et al., MRS Proceedings) and 6.02 (Physical Review B 82, 075208, 2010). So these values are this method's, and aren't known to be a real contact's.", "properties": {}}, "notes": ["with one cell, the barrier is that of the arrangement found, and another search could give a different one", "on this polar face the barrier is rough, as the potential's slope in the semiconductor's middle is followed in a straight line to the face", "every interface is clean and at 0 K; the search lets the outer 3 to 4 Å of each crystal mix, which for a reactive metal can take up most or all of the contact, as that may be only 11 Å thick", "the search is short and can miss the lowest arrangement, and the barriers have no image lowering or band bending", "the k-mesh is shifted to leave out the zone's centre, so states at a band's very edge aren't sampled; a negative barrier means that the Fermi level lies in the band, and its size is rough", "VASP supplied the band edges' small steps from the k-mesh to the true extrema, and the spin–orbit shift", "in choosing the cells, any more or less N than a stoichiometric face has was priced at whichever end of the semiconductor's range of chemical potentials favours it least", "the search could add or remove outer atoms, so the element that meets the contact needn't be the one that usually ends this face"], "electron_barrier_eV": 0.5, "hole_barrier_eV": 2.65, "hse06_band_gap_eV": 3.15, "interface_energy_J_per_m2": 0.76, "interface_energy_with_no_reservoir_J_per_m2": 1.27, "values_are": "means over the cells", "cells_without_a_result": 0, "barrier_standard_error_eV": 0.27, "barrier_standard_error_is": "from the 0.27 eV by which such a contact's cells usually scatter", "chemical_potentials_against_the_elements_eV": {"Ga": -0.65, "N": -0.65, "V": -0.09, "Sb": -0.04}, "cells": [{"contact_face": "(110)", "contact_strains_percent": [3.0, -1.0], "area_angstrom2": 26.4, "formula": "Ga24N26Sb12V10", "electron_barrier_eV": 0.5, "hole_barrier_eV": 2.65, "interface_energy_J_per_m2": 0.76, "rough_electron_barrier_at_the_opposite_face_eV": -0.06, "k_mesh": [6, 6, 1], "largest_force_eV_per_angstrom": 0.067, "relaxation_settled": true, "thickest_mixed_layer_angstrom": 0.2, "contact_atoms": 22, "contact_atoms_over_3.6_angstrom_from_the_semiconductors": 12, "structure_from_the_learned_potential": {"lattice_angstrom": [[4.783, 2.761, 0.0], [-4.783, 2.761, 0.0], [1.288, -0.198, 37.398]], "species": ["Sb", "Sb", "Sb", "V", "V", "N", "N", "V", "Ga", "Ga", "N", "N", "N", "Ga", "Ga", "Ga", "Ga", "N", "N", "N", "Ga", "Ga", "Ga", "N", "N", "N", "Ga", "Ga", "Ga", "N", "N", "N", "Ga", "Ga", "Ga", "N", "N", "N", "Ga", "Ga", "Ga", "N", "N", "N", "Ga", "Ga", "Ga", "N", "N", "N", "Ga", "Ga", "Ga", "N", "N", "N", "V", "V", "V", "Sb", "Sb", "Sb", "Sb", "V", "V", "Sb", "Sb", "Sb", "Sb", "V", "V", "Sb"], "cartesian_positions_angstrom": [[1.749, 1.118, -13.435], [0.262, 3.702, -13.432], [-1.297, 1.087, -11.506], [1.104, 5.109, -11.118], [-1.396, 3.916, -11.121], [0.124, 3.753, -10.014], [1.727, 0.984, -10.013], [1.699, 2.817, -9.834], [-3.181, 3.584, -8.042], [-0.076, 3.732, -8.043], [1.558, 2.736, -7.565], [-0.007, 5.534, -7.435], [-1.584, 2.746, -7.434], [3.274, 3.728, -8.202], [-1.588, 2.752, -5.473], [-0.004, 0.007, -5.473], [1.598, 2.762, -5.53], [-3.184, 3.689, -4.896], [3.179, 3.675, -4.886], [0.01, 3.679, -4.896], [-3.188, 3.682, -2.917], [3.188, 3.682, -2.917], [0.0, 3.682, -2.917], [-1.594, 2.761, -2.277], [0.0, 0.0, -2.277], [1.594, 2.761, -2.277], [-1.594, 2.761, -0.32], [0.0, 0.0, -0.32], [1.594, 2.761, -0.32], [-3.188, 3.682, 0.32], [3.188, 3.682, 0.32], [0.0, 3.682, 0.32], [-3.188, 3.682, 2.277], [3.188, 3.682, 2.277], [0.0, 3.682, 2.277], [-1.594, 2.761, 2.917], [0.0, 0.0, 2.917], [1.594, 2.761, 2.917], [-1.591, 2.765, 4.863], [0.001, 0.002, 4.852], [1.593, 2.765, 4.862], [-3.192, 3.681, 5.51], [3.192, 3.68, 5.511], [0.001, 3.693, 5.523], [1.579, 0.917, 7.442], [3.2, 3.672, 7.443], [0.004, 3.708, 7.462], [-1.597, 2.756, 8.07], [1.596, 2.754, 8.086], [0.0, 0.023, 8.176], [-1.578, 2.776, 9.97], [1.593, 2.774, 9.996], [-0.002, 0.073, 10.149], [0.014, 3.692, 10.626], [3.083, 3.704, 10.803], [-3.086, 3.698, 10.803], [-2.331, 2.325, 12.503], [-0.277, 3.611, 12.528], [2.463, 2.121, 12.579], [-0.034, 0.864, 13.329], [1.532, 3.632, 14.689], [-1.708, 3.583, 14.877], [-0.082, 0.854, 16.23], [-0.052, 3.609, 17.083], [-2.516, 2.184, 17.084], [2.313, 2.21, 17.964], [-0.83, 2.125, 19.384], [0.653, 5.071, 19.403], [2.3, 2.22, 20.865], [-2.486, 2.215, 21.682], [-0.097, 3.592, 21.684], [-0.095, 0.836, 22.684]]}, "structure_relaxed_in_r2scan": {"lattice_angstrom": [[4.783, 2.761, 0.0], [-4.783, 2.761, 0.0], [1.313, -0.2, 37.382]], "species": ["Sb", "Sb", "Sb", "V", "V", "N", "N", "V", "Ga", "Ga", "N", "N", "N", "Ga", "Ga", "Ga", "Ga", "N", "N", "N", "Ga", "Ga", "Ga", "N", "N", "N", "Ga", "Ga", "Ga", "N", "N", "N", "Ga", "Ga", "Ga", "N", "N", "N", "Ga", "Ga", "Ga", "N", "N", "N", "Ga", "Ga", "Ga", "N", "N", "N", "Ga", "Ga", "Ga", "N", "N", "N", "V", "V", "V", "Sb", "Sb", "Sb", "Sb", "V", "V", "Sb", "Sb", "Sb", "Sb", "V", "V", "Sb"], "cartesian_positions_angstrom": [[1.743, 1.14, -13.416], [0.269, 3.702, -13.414], [-1.34, 1.062, -11.653], [1.087, 5.097, -11.119], [-1.412, 3.909, -11.129], [0.123, 3.758, -10.016], [1.733, 0.986, -10.016], [1.731, 2.838, -9.854], [-3.194, 3.585, -8.063], [-0.087, 3.723, -8.063], [1.54, 2.73, -7.543], [-0.01, 5.524, -7.419], [-1.598, 2.751, -7.418], [3.272, 3.73, -8.218], [-1.591, 2.755, -5.483], [-0.004, 0.006, -5.484], [1.596, 2.762, -5.551], [-3.186, 3.693, -4.875], [3.177, 3.675, -4.871], [0.011, 3.679, -4.875], [-3.188, 3.682, -2.917], [3.188, 3.682, -2.917], [0.0, 3.682, -2.917], [-1.594, 2.761, -2.277], [0.0, 0.0, -2.277], [1.594, 2.761, -2.277], [-1.594, 2.761, -0.32], [0.0, 0.0, -0.32], [1.594, 2.761, -0.32], [-3.188, 3.682, 0.32], [3.188, 3.682, 0.32], [0.0, 3.682, 0.32], [-3.188, 3.682, 2.277], [3.188, 3.682, 2.277], [0.0, 3.682, 2.277], [-1.594, 2.761, 2.917], [0.0, 0.0, 2.917], [1.594, 2.761, 2.917], [-1.594, 2.762, 4.876], [-0.002, -0.002, 4.866], [1.59, 2.762, 4.876], [-3.193, 3.678, 5.5], [3.19, 3.679, 5.5], [-0.002, 3.688, 5.513], [1.578, 0.91, 7.454], [3.197, 3.672, 7.454], [-0.003, 3.703, 7.477], [-1.599, 2.753, 8.065], [1.593, 2.752, 8.061], [-0.004, 0.02, 8.15], [-1.591, 2.76, 10.003], [1.579, 2.755, 9.998], [-0.012, 0.069, 10.166], [0.008, 3.69, 10.586], [3.074, 3.688, 10.772], [-3.104, 3.693, 10.774], [-2.36, 2.261, 12.534], [-0.24, 3.637, 12.515], [2.476, 2.182, 12.556], [-0.018, 0.876, 13.295], [1.545, 3.617, 14.7], [-1.702, 3.602, 14.824], [-0.068, 0.842, 16.2], [-0.055, 3.603, 17.067], [-2.473, 2.214, 17.083], [2.321, 2.22, 17.938], [-0.811, 2.122, 19.399], [0.67, 5.078, 19.405], [2.314, 2.22, 20.844], [-2.465, 2.223, 21.681], [-0.085, 3.596, 21.682], [-0.056, 0.847, 22.649]]}}], "notes_on_the_results": {"notes": ["the search could add or remove atoms at the chemical potentials given, as if from a reservoir, and the interface energy includes what that gained; had the two crystals been their only source, with pure elements left over, the same cells would give 1.27 J/m², or less if those elements reacted in turn"]}, "run_times": ["structure search with the learned potential PET-MAD, 3 runs (72 to 143 atoms): 381 to 478 s each on 16 vCPUs (AMD EPYC).", "r²SCAN relaxation in our DFT code (72 atoms): 173 s on 16 vCPUs (Intel Xeon).", "r²SCAN single point in our DFT code (72 atoms): 721 s on 16 vCPUs (Intel Xeon)."]}